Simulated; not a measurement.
{"formula": "C20H20Cl2CoN4O10", "space_group": "P-1", "property": "refractive index and optical absorption", "method": {"name": "r²SCAN+rVV10 by independent particles, moved to HSE06's gap, without excitons, local fields, phonons or spin–orbit coupling", "program": "dft", "known_error": "We have no test on magnets, and in our tests on 54 other crystals with direct gaps over 1.2 eV, it missed the refractive index measured below the gap by 3% on average."}, "notes": ["The onsets share the error of HSE06's gap. In our tests on 44 magnetic insulators of 3d metals, HSE06 missed the measured gap, mostly an edge of absorption, by 0.7 eV on average, and was usually too wide.", "Coordinates of k are in the reciprocal axes of the conventional cell.", "The remaining notes are on the crystal's structure and ground state.", "Without a U, the gap in r²SCAN+rVV10 of a compound with moments on an open d shell can be several times too narrow.", "r²SCAN+rVV10 can choose the wrong magnetic order, or give one to a crystal that really has none."], "caution": "Some of these results are doubtful; see the notes after them.", "structure": {"cell": {"a": 7.339, "b": 8.563, "c": 9.946, "alpha": 106.79, "beta": 94.82, "gamma": 107.31}, "sites": [["N", "2i", 0.0973, 0.7166, 0.2459], ["N", "2i", 0.1778, 0.191, 0.187], ["H", "2i", 0.0918, 0.0348, 0.3091], ["H", "2i", 0.129, 0.7957, 0.1142], ["H", "2i", 0.1251, 0.4904, 0.8969], ["H", "2i", 0.2014, 0.6512, 0.7298], ["H", "2i", 0.2543, 0.7718, 0.5875], ["H", "2i", 0.2597, 0.8472, 0.0021], ["H", "2i", 0.281, 0.3683, 0.0844], ["H", "2i", 0.3139, 0.9098, 0.4046], ["H", "2i", 0.3114, 0.2391, 0.5306], ["H", "2i", 0.4928, 0.4104, 0.7057], ["Co", "1a", 0, 0, 0], ["C", "2i", 0.0196, 0.5451, 0.4469], ["C", "2i", 0.0436, 0.4367, 0.7882], ["C", "2i", 0.0867, 0.5264, 0.6928], ["C", "2i", 0.1656, 0.7064, 0.4819], ["C", "2i", 0.1887, 0.1587, 0.3108], ["C", "2i", 0.1994, 0.7859, 0.3793], ["C", "2i", 0.2927, 0.3447, 0.1854], ["C", "2i", 0.3128, 0.2752, 0.435], ["C", "2i", 0.4213, 0.4683, 0.3047], ["C", "2i", 0.4339, 0.4355, 0.4345], ["O", "2i", 0.1319, 0.8326, 0.0257], ["O", "2i", 0.1872, 0.1117, 0.8697], ["O", "2i", 0.3701, 0.1073, 0.6863], ["O", "2i", 0.4026, 0.9493, 0.8415], ["O", "2i", 0.4728, 0.7433, 0.0722], ["Cl", "2i", 0.3746, 0.1062, 0.8313]], "relaxed_in": "r²SCAN+rVV10", "starting_structure": "a measured one from the Crystallography Open Database"}, "values": {"refractive_index_at_long_wavelengths": 1.7, "electronic_permittivity": 2.91, "refractive_index_at_589_nm": 1.74, "refractive_index_at_589_nm_by_polarisation": {"at 26° from a": 1.51, "at 38° from b": 1.82, "at 39° from c": 1.86}, "birefringence_at_long_wavelengths": 0.317, "birefringence_at_589_nm": 0.353, "abbe_number": 30, "onset_of_direct_absorption_at_1_per_μm_eV": 3.53, "onset_above_band_gap_eV": 0.03, "onset_of_direct_absorption_at_10_per_μm_eV": 5.28, "direct_absorption_at_589_nm_per_μm": 0, "efficiency_of_an_ideal_solar_cell_0.5_μm_thick_by_direct_absorption_percent": 1.1}, "ground_state": {"method": "r²SCAN+rVV10", "program": "dft", "energy_above_hull_meV_per_atom": 506, "magnetic_order": "ferromagnetic", "kind_of_order_is_decided_in_this_method": false}, "notes_on_the_results": {"notes": ["Every transition is moved up by 2.09 eV, which makes the least direct gap 3.53 eV, as in HSE06. The band gap in HSE06 is 3.51 eV, and without phonons nothing is absorbed between the two.", "The transition across r²SCAN+rVV10's least direct gap, at the zone-boundary point k = (0.5, 0, 0), is forbidden or nearly so: its Kane energy 2|p|²/m is under 0.01 eV. The first transition at that point whose mean Kane energy is 1 eV or more lies 2.46 eV higher.", "Some polarisation reaches 1 per μm at 3.53 eV, but from 4.52 to 4.97 eV none does, and only at 5.57 eV do they all. The first polarisation lies at 53° from c and the last at 28° from a, 87° apart. In between, the strongest absorption falls back to 0.00 per μm, at 4.67 eV.", "Up to 11 eV, the mean ε₂, smoothed, has 5 peaks, of which the lowest in energy and the most prominent are 0.29 at 3.7 eV, 4.0 at 5.9 eV, 3.0 at 7.6 eV and 2.9 at 8.0 eV.", "The shift exceeds the gap that it corrects, so the strength of the absorption near the edge is uncertain. Where that absorption is strong, the index is uncertain too, even at long wavelengths. In a magnet one shift for all transitions is crude, and those within an ion's own shell, which colour many such crystals, are missing. Local fields would lower the index and the absorption most for light polarised perpendicular to its chains.", "A weaker band lies below the main absorption, and the onset at 1 per μm may be either's.", "The remaining notes are on the crystal's structure and ground state.", "The magnetic order is undecided, since the lowest states are too close to rank with confidence. The spins lie 7.3 Å or more apart and hardly couple, so they would be paramagnetic at all but the lowest temperatures."]}, "run_times": {"this_property": ["HSE06 single point with band energies (57 atoms, 18 k-points, bands at 7 k-points, spin-polarised): 2.4 min on 32 vCPUs (AMD EPYC).", "r²SCAN+rVV10 single point with independent-particle optics, 2 runs (57 atoms, 96 k-points, spin-polarised): 5.7 min (1 k-point for the optics, 73 empty bands) and 69 min (142 empty bands) on 16 vCPUs (AMD EPYC).", "Together these used 21 vCPU-hours."]}}